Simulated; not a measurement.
{"formula": "RbPtF6", "space_group": "P-1", "property": "effective masses", "method": {"name": "r²SCAN without spin–orbit coupling or phonons, as the bare bands' conductivity masses, averaged over each edge's carriers at 300 K", "program": "The DFT code and BoltzTraP2 26.3.1", "known_error": "Our tests don't cover masses that fail their checks, or that are from a gap under 0.1 eV."}, "notes": ["Carrier masses, by BoltzTraP2 on the DFT code's bands in r²SCAN without spin–orbit coupling, whose gap is 0.07 eV. They are averaged over the carriers in all of a band edge's valleys at 300 K, with one relaxation time. Below, k is in the reciprocal axes of the conventional cell. The figures in these notes are only a guide, and aren't given as values.", "Values are capped at 50 mₑ. A heavier mass is only rough, and the interpolation's noise can make it far too light.", "The remaining notes are on the crystal's structure and ground state.", "The ground state's two gaps alone don't show whether spin–orbit coupling has inverted the bands.", "The magnetic orders were compared without spin–orbit coupling, which is strong on Pt, and can change which is lowest.", "r²SCAN can choose the wrong magnetic order, or give one to a crystal that really has none."], "caution": "Some of these results are doubtful; see the notes after them.", "structure": {"cell": {"a": 4.957, "b": 5.03, "c": 5.164, "alpha": 97.65, "beta": 96.49, "gamma": 97.59}, "sites": [["Rb", "1a", 0, 0, 0], ["Pt", "1h", 0.5, 0.5, 0.5], ["F", "2i", 0.1811, 0.5795, 0.308], ["F", "2i", 0.2933, 0.1826, 0.5722], ["F", "2i", 0.425, 0.7088, 0.8168]], "relaxed_in": "r²SCAN", "starting_structure": "a calculated one from the Alexandria database"}, "values": {"electron_mass_mₑ": null, "hole_mass_mₑ": null}, "ground_state": {"method": "r²SCAN", "program": "dft", "energy_above_hull_meV_per_atom": 0, "magnetic_order": "ferromagnetic", "kind_of_order_is_decided_in_this_method": false}, "notes_on_the_results": {"notes": ["Electrons, whose edge lies at a point near k = (−0.11, 0.04, 0.1): 8.23 mₑ at 19° from [110], 13.3 at 20° from [1−10] and 95 normal to the ab plane, with a harmonic mean of 14.5. Their density-of-states mass, that of one band with both spins which would hold as many carriers as all their valleys do, is 11.4 mₑ. At the edge's own wavevector, the next band of its spin lies 3.48 eV higher. Among the states within 0.1 eV of the edge, that vertical distance falls to about 3.31 eV. The other spin's edge lies about 3.23 eV higher.", "Holes, whose edge lies at the zone-boundary point k = (0.5, −0.5, 0.5): 4.16 mₑ at 9° from c, 9.41 at 14° from the normal to the ac plane and 17.0 at 5° from the normal to the bc plane, with a harmonic mean of 7.40. Their density-of-states mass, that of one band with both spins which would hold as many carriers as all their valleys do, is 9.71 mₑ. At the edge's own wavevector, the next band of its spin lies 0.24 eV lower. Among the states within 0.1 eV of the edge, that vertical distance falls to about 0.01 eV. The other spin's edge lies about 0.21 eV lower.", "With a gap under 0.1 eV the masses are unsure, since a slight error in the levels could close it, or change a light mass greatly.", "The remaining notes are on the crystal's structure and ground state.", "The crystal's relaxation began in space group C2/m with 8 atoms in the primitive cell, and didn't keep that symmetry.", "The magnetic order is undecided, since the lowest states are too close to rank with confidence.", "Without a U, the gap in r²SCAN of a compound with moments on an open d shell can be several times too narrow.", "Spin–orbit coupling takes the ground state's largest spin moment from 0.39 to 0.20 μB."]}, "run_times": {"this_property": ["r²SCAN single point with band energies, 5 runs (8 atoms, 770 k-points, spin-polarised): from 21 s (bands at 2 k-points) to 46 s (bands at 313 k-points) on 16 vCPUs (Intel Xeon), summing to 3.0 min.", "BoltzTraP2, band interpolation and Boltzmann transport (8 atoms, 5 bands, 491 irreducible k-points): 6 s on 4 vCPUs (AMD EPYC).", "Together these used 48 vCPU-minutes."]}}